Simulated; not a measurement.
{"formula": "VCu3Au4", "space_group": "Pmma", "property": "magnetic ground state among collinear orders", "method": {"name": "r²SCAN", "program": "dft", "known_error": "On metals of V to Ni other than oxides and halides in our tests, it told rightly whether a magnet has a net moment or is an antiferromagnet in 82 of 96, made strong magnets' net moments 14% too large on average, and gave moments to 13 of 22 that have no magnetic order. Its competing phases and elements may have used any of our builds. Put on one zero, their energies agreed within 0.13 meV per atom in nine of ten, but about one magnetic run in fifty ended in another state."}, "notes": ["The moments are spins alone, and a site's is that within a sphere whose radius is about 0.4 of its atom's shortest bond.", "The values with spin–orbit coupling rest on a further run, with no atom moved and the spins started along c. All the others leave it out.", "Plain r²SCAN's moments in the antiferromagnetic metals that we tested were about right where the measured ones are large, but 1 to 2 μB too high where those are about 2 μB or less. Plain r²SCAN also gives moments, small or large, to many metals that have no magnetic order."], "caution": "Some of these results are doubtful; see the notes after them.", "values": {"magnetic_order": "antiferromagnetic", "kind_of_order_is_decided_in_this_method": true, "net_moment_μB_per_formula_unit": 0.0, "site_moments_μB": {"V": [2.25, -2.25]}, "with_spin_orbit": {"sizes_of_spin_moments_μB": {"V": 2.22}}, "without_it_on_the_same_k_points": {"sizes_of_spin_moments_μB": {"V": 2.25}}, "list_of_orders": [{"order": "the ground state's order (spins opposed in half of the V–V pairs at 4.54 Å, all at 4.66 Å and none at 5.67 Å)", "energy_meV_per_magnetic_atom": -51}, {"order": "spins opposed in all of the V–V pairs at 4.54 Å, none at 4.66 Å and none at 5.67 Å", "energy_meV_per_magnetic_atom": -49}, {"order": "spins opposed in none of the V–V pairs at 4.54 Å, all at 4.66 Å and none at 5.67 Å", "energy_meV_per_magnetic_atom": -39}, {"order": "spins opposed in all of the V–V pairs at 4.54 Å, all at 4.66 Å and none at 5.67 Å", "energy_meV_per_magnetic_atom": -39}, {"order": "parallel spins", "energy_meV_per_magnetic_atom": 0}]}, "structure": {"cell": {"a": 9.068, "b": 5.664, "c": 4.675}, "sites": [["V", "2a", 0, 0, 0], ["Cu", "2b", 0, 0.5, 0], ["Cu", "2e", 0.25, 0, 0.369], ["Cu", "2f", 0.25, 0.5, 0.373], ["Au", "4h", 0, 0.2536, 0.5], ["Au", "4k", 0.25, 0.2537, 0.8819]], "relaxed_in": "r²SCAN", "starting_structure": "a calculated one from the Alexandria database"}, "ground_state": {"method": "r²SCAN", "program": "dft", "energy_above_hull_meV_per_atom": 39}, "notes_on_the_results": {"notes": ["By their coarse meshes of k-points, the list's energies can be several meV off.", "Spins are opposed in half of the V–V pairs at 4.53 Å and in all at 4.68 Å. The spins form (101) layers 2.1 Å apart, two up and two down.", "This is the lowest state found from 13 collinear starts. The list's distances and energies, per V, are from rougher runs with fewer k-points, on the structure relaxed from parallel spins. With the two compared states relaxed and with the full k-points, this state lies 51 meV per V below parallel spins. The list leaves out further states, from −23 up."]}}